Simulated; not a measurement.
{"formula": "V2Ru3Ge", "space_group": "Cmmm", "property": "electric field gradients and quadrupole couplings", "method": {"name": "r²SCAN", "program": "dft", "known_error": "In our tests on 74 crystals, none a known magnet or with a U, 83 quadrupole couplings lay typically 10% from the measured ones, but small ones can be far off, and in four salts with nearly degenerate d orbitals Fe's Mössbauer splittings were mostly 1.6 to 3 times too large."}, "notes": ["The gradients are for atoms at rest. Vzz is the tensor's principal value of largest size. A coupling is the size of eQVzz/h, for the isotope's tabulated quadrupole moment Q (Stone, IAEA, INDC(NDS)-0833, 2021). A site's number counts its element's sites in the structure's order.", "The gradients are those of the magnetic state, whose order, uneven filling of the orbitals or slight distortion can give a site a gradient or an asymmetry that the structure's symmetry forbids. Where it makes a site's atoms differ, the largest is given. An NQR line leaves out the hyperfine field of that order, which would split it.", "The remaining notes are on the crystal's structure and ground state.", "r²SCAN can give a metal moments that are too large, or that the real one lacks, and can choose the wrong order."], "caution": "Some of these results are doubtful; see the notes after them.", "structure": {"cell": {"a": 4.213, "b": 12.675, "c": 6.031}, "sites": [["V", "2a", 0, 0, 0], ["V", "2d", 0, 0, 0.5], ["V", "4i", 0, 0.3326, 0], ["Ru", "4l", 0, 0.5, 0.2482], ["Ru", "8n", 0, 0.1679, 0.2541], ["Ge", "4j", 0, 0.3393, 0.5]], "relaxed_in": "r²SCAN", "starting_structure": "a calculated one from the Alexandria database"}, "values": {"sites": {"V1": {"Vzz_1e21_V_per_m2": 0.5, "asymmetry": 0.37, "Vzz_axis": "along a", "isotope": "51V", "quadrupole_coupling_size_MHz": 0.626, "highest_NQR_line_MHz": 0.132}, "V2": {"Vzz_1e21_V_per_m2": 2.5, "asymmetry": 0.17, "Vzz_axis": "along c", "isotope": "51V", "quadrupole_coupling_size_MHz": 3.14, "highest_NQR_line_MHz": 0.671}, "V3": {"Vzz_1e21_V_per_m2": 3.31, "asymmetry": 0.04, "Vzz_axis": "along c", "isotope": "51V", "quadrupole_coupling_size_MHz": 4.16, "highest_NQR_line_MHz": 0.891}, "Ru1": {"Vzz_1e21_V_per_m2": 1.34, "asymmetry": 0.38, "isotope": "101Ru", "quadrupole_coupling_size_MHz": 15.0, "highest_NQR_line_MHz": 4.37}, "Ru2": {"Vzz_1e21_V_per_m2": 0.31, "asymmetry": 0.12, "isotope": "101Ru", "quadrupole_coupling_size_MHz": 3.5, "highest_NQR_line_MHz": 1.05}, "Ge": {"Vzz_1e21_V_per_m2": 1.62, "asymmetry": 0.81, "isotope": "73Ge", "quadrupole_coupling_size_MHz": 7.69, "highest_NQR_line_MHz": 1.21}}}, "ground_state": {"method": "r²SCAN", "program": "dft", "energy_above_hull_meV_per_atom": 32, "magnetic_order": "ferrimagnetic", "kind_of_order_is_decided_in_this_method": false}, "notes_on_the_results": {"notes": ["By Löwdin's projections, V1's d orbitals hold 3.76 electrons, and dxy + dx²−y² − (dxz + dyz)/2 − dz² is +0.02, with z along the axis of Vzz; V2's d orbitals hold 3.81 electrons, and dxy + dx²−y² − (dxz + dyz)/2 − dz² is +0.27, with z along the axis of Vzz; V3's d orbitals hold 3.78 electrons, and dxy + dx²−y² − (dxz + dyz)/2 − dz² is +0.10, with z along the axis of Vzz. These counts move charge from anions to cations, so they compare only between sites with like neighbours, and to about 0.03 electron. A positive imbalance makes Vzz more positive, but uneven p orbitals, which aren't counted, often outweigh it.", "At Ru1, Ru2 and Ge, a coarser mesh of k-points may change the gradient by up to a quarter, or by 0.04 × 10²¹ V/m² where it is small.", "Where the asymmetry is near 1, Vzz's sign and axis say little.", "The remaining notes are on the crystal's structure and ground state.", "The magnetic order is undecided, since the lowest states are too close to rank with confidence."]}, "run_times": {"this_property": ["r²SCAN single point with electric field gradients, 2 runs (12 atoms, spin-polarised): 42 s (540 k-points) and 71 s (1,152 k-points) on 16 vCPUs (AMD EPYC).", "r²SCAN single point (12 atoms, 540 k-points, spin-polarised): 50 s on 16 vCPUs (AMD EPYC).", "Together these used 43 vCPU-minutes."]}}